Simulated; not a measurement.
{"formula": "Cs2Rb4BiSb", "space_group": "P-6m2", "property": "refractive index and optical absorption", "method": {"name": "r²SCAN+rVV10 by independent particles, moved to HSE06's gap, without excitons, local fields, phonons or spin–orbit coupling", "program": "dft", "known_error": "In our test on PbTe, whose gap spin–orbit coupling nearly closes, this method falsely made it a solar cell of 28% efficiency."}, "notes": ["If p, d or f levels of Bi and Sb form a band edge, spin–orbit coupling mixes them, which can shrink the spread between polarisations.", "The remaining notes are on the crystal's structure and ground state.", "Without spin–orbit coupling, the gap in r²SCAN+rVV10 of a compound of Pb, Bi or Po can be far wider than the real one, as it is in PbTe and Bi₂Te₃.", "With spin–orbit coupling a gap in r²SCAN+rVV10 is usually too narrow, so it needn't be nearer the real one than the gap without."], "caution": "Some of these results are doubtful; see the notes after them.", "structure": {"cell": {"a": 6.563, "c": 11.091}, "sites": [["Cs", "1a", 0, 0, 0], ["Cs", "1b", 0, 0, 0.5], ["Rb", "2h", "1/3", "2/3", 0.3351], ["Rb", "2i", "2/3", "1/3", 0.1688], ["Bi", "1c", "1/3", "2/3", 0], ["Sb", "1f", "2/3", "1/3", 0.5]], "relaxed_in": "r²SCAN+rVV10", "starting_structure": "a calculated one from the Open Quantum Materials Database"}, "values": {"refractive_index_at_long_wavelengths": 2.72, "electronic_permittivity": 7.41, "refractive_index_at_589_nm": 2.71, "refractive_index_at_589_nm_by_polarisation": {"across c": 2.49, "along c": 3.16}, "birefringence_at_long_wavelengths": 0.278, "birefringence_at_589_nm": 0.669, "abbe_number": null, "onset_of_direct_absorption_at_1_per_μm_eV": 0.57, "onset_above_band_gap_eV": 0.21, "onset_of_direct_absorption_at_10_per_μm_eV": 1.58, "direct_absorption_at_589_nm_per_μm": 21, "efficiency_of_an_ideal_solar_cell_0.5_μm_thick_by_direct_absorption_percent": 7.5}, "ground_state": {"method": "r²SCAN+rVV10", "program": "dft", "energy_above_hull_meV_per_atom": 63, "magnetic_order": "none"}, "notes_on_the_results": {"notes": ["Spin–orbit coupling takes much of HSE06's gap, so this spectrum, which lacks it, may be far from the real one.", "Every transition is moved up by 0.18 eV, which makes the least direct gap 0.51 eV, as in HSE06. The band gap in HSE06 is 0.37 eV, and without phonons nothing is absorbed between the two.", "The transition across r²SCAN+rVV10's least direct gap, at Γ, is allowed: its Kane energy 2|p|²/m is 1.17 eV, as a mean over polarisations (0.00 across c and 3.5 along c).", "Some polarisation reaches 1 per μm at 0.52 eV, and at 0.84 eV all of them do, a spread of 0.32 eV. By axis, it is first reached at 0.84 eV across c and 0.52 eV along c.", "Up to 8 eV, the mean ε₂, smoothed by 0.1 eV, has peaks of 5.3 at 1.7 eV, 8.8 at 2.8 eV, 7.0 at 3.5 eV and 2.4 at 5.9 eV.", "Light of 589 nm lies above the direct gap, so the index there is the real part of a complex one, which we haven't tested and which can change fast with the wavelength. The mean index rises by 0.4100 from 656 to 486 nm, for an Abbe number of 4.1, which doesn't count, since the crystal absorbs at or near those wavelengths.", "Sunlight (AM1.5G) offers 67.3 mA/cm² above the band gap of 0.37 eV, of which a film 500 nm thick on a mirror, with no reflection at its front, absorbs 62.5 by direct transitions. With only the radiative loss of a perfect absorber with that gap, a film's efficiency would be 7.5%.", "Spin–orbit coupling, which is left out, narrows the least direct gap by 0.24 eV, and may move the onsets by as much. A solar cell's efficiency could be far from this one.", "Spin–orbit coupling may invert these bands, which would make this spectrum's edge false.", "The onsets share the error of HSE06's gap. In our tests on 27 semiconductors to which it gave under 1 eV, HSE06 missed the measured gap by 0.2 eV on average.", "The remaining notes are on the crystal's structure and ground state.", "Spin–orbit coupling takes the ground state's density of states at the Fermi level from 0.00 to 0.26 per eV per atom."]}, "run_times": {"this_property": ["HSE06 single point with band energies, 2 runs (8 atoms, 48 k-points): 37 s (bands at 4 k-points) and 44 s (bands at 3 k-points) on 16 vCPUs (Intel Xeon).", "r²SCAN+rVV10 single point with independent-particle optics (8 atoms, 108 k-points, 109 bands, k·p interpolation between the k-points): 1.8 min on 4 vCPUs (Intel Xeon).", "r²SCAN+rVV10 single point with independent-particle optics (8 atoms, 108 k-points, 1 k-point for the optics, 13 empty bands): 62 s on 4 vCPUs (Intel Xeon).", "Together these used 33 vCPU-minutes."]}}